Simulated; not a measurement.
{"formula": "ZrCo2Ge2", "space_group": "I4/mmm", "property": "magnetic moments under pressure", "method": {"name": "r²SCAN, from cells of slightly less and more volume with the shape and atoms relaxed, at 0 K", "program": "dft", "known_error": "In our tests of r²SCAN on three strongly magnetic metals, the net moment's fall with pressure was within 12% of the measured one in two of them, but three times too small in YFe₂, and in 29 crystals whose d ln m/d ln V was 1 or more, another meta-GGA found no magnetic order in half, and typically differed by a factor of two in the rest."}, "notes": ["The remaining notes are on the crystal's structure and ground state.", "r²SCAN puts the magnetic metals Cr, Fe and Co too low in energy beside many of their compounds, so one that has been made can seem unstable, most of all where that element is among its competing phases.", "r²SCAN can give a metal moments that are too large, or that the real one lacks, and can choose the wrong order."], "caution": "The crystal's structure or ground state is in some doubt; see the notes after the results.", "values": {"log_moment_slope_with_log_volume": 4.0, "hydrostatic_bulk_modulus_GPa": 155}, "structure": {"cell": {"a": 3.853, "c": 9.811}, "sites": [["Zr", "2a", 0, 0, 0], ["Co", "4d", 0, 0.5, 0.25], ["Ge", "4e", 0, 0, 0.3758]], "relaxed_in": "r²SCAN", "starting_structure": "a calculated one from the Open Quantum Materials Database"}, "ground_state": {"method": "r²SCAN", "program": "dft", "energy_above_hull_meV_per_atom": 47, "magnetic_order": "antiferromagnetic", "kind_of_order_is_decided_in_this_method": false}, "notes_on_the_results": {"notes": ["With 2% less and more volume (steps of 0.02 in ln V), and the shape and atoms relaxed, in the same magnetic order, the pressure changes by +3.25 and −2.97 GPa, which is a bulk modulus of 155 GPa. Each 1% of volume changes a by 0.39% and c by 0.22%.", "The integral of the spin density's size, which is 0.38 μB per atom, changes by −8.19% when squeezed and by +7.81% when stretched, so d ln m/d ln V is 4.00.", "The remaining notes are on the crystal's structure and ground state.", "The magnetic order is undecided, since the lowest states are too close to rank with confidence.", "In its magnetic order, a distortion strains the crystal by up to 1.2%, which is averaged out in the structure that is given."]}, "run_times": {"this_property": ["r²SCAN relaxation in a fixed cell, 6 runs (10 atoms, 675 k-points, spin-polarised, 2 steps): 30 to 70 s each on 16 vCPUs, summing to 4.3 min."]}}